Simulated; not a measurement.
{"formula": "PbBi2S4", "space_group": "Pnma", "property": "the elastic constants, and the bulk, shear and Young's moduli", "method": {"name": "small strains, starting from the crystal as relaxed in SCAN", "program": "VASP 6.6.1", "run_in": "SCAN", "as_run": ["VASP strained the relaxed crystal, in SCAN."], "in_general": "The cell is strained slightly along each independent direction, its atoms are relaxed, and the elastic constants are read from the stresses, in the ground state's own method and magnetic order. The moduli are Hill's means for a dense polycrystal at 0 K. They say how a perfect crystal gives at first, and nothing of when it yields or breaks. Our DFT code, VASP or ABINIT gives the forces and stresses, and our own scripts fit the constants to them. Outside our DFT code they also relax the atoms, and they correct VASP's stress for its cutoff."}, "notes": ["VASP strained the relaxed crystal, in SCAN."], "caution": "Some of these results are doubtful; see the notes after them.", "values": {"bulk_modulus_in_GPa": null, "shear_modulus_in_GPa": null, "Young's_modulus_in_GPa": null}, "structure": {"cell": {"a": 12.19, "b": 4.047, "c": 14.765}, "sites": [["Pb", "4c", 0.2214, 0.25, 0.1646], ["Bi", "4c", 0.0785, 0.25, 0.8981], ["Bi", "4c", 0.0692, 0.25, 0.3927], ["S", "4c", -0.0045, 0.25, 0.2131], ["S", "4c", 0.0786, 0.25, 0.5849], ["S", "4c", 0.2827, 0.25, 0.8103], ["S", "4c", 0.3623, 0.25, 0.5274]], "relaxed_in": "SCAN", "starting_structure": "a measured one from the Crystallography Open Database"}, "notes_on_the_results": {"notes": ["Stiffness: no reliable result. Two cells with opposite strains lie on average 0.15 meV per atom lower than they would if their stress were linear in the strain, so the stresses give no reliable elastic constants. That happens where the atoms are about to shift off their places, and any strain of that kind tips them.", "A linear fit to the stresses all the same gives, in GPa, C₁₁ = 54.4, C₁₂ = 21.0, C₁₃ = 4.2, C₂₂ = 101, C₂₃ = 35.5, C₃₃ = 82.4, C₄₄ = 36.4, C₅₅ = 7.7, C₆₆ = 13.1 (atoms relaxed under strains of about 1%, x along a and y in the plane of a and b). Hill's mean of those gives a bulk modulus of 36.9 GPa and a shear modulus of 19.7 GPa. These numbers may be far off, and don't count as results."]}, "run_times": {"this_calculation": ["The learned potential PET-OMat, finite-difference Hessian to precondition DFT's relaxation, 7 runs (28 atoms): 13 to 17 s each on 4 vCPUs, summing to 97 s.", "VASP, SCAN relaxation in a fixed cell for the elastic constants, 7 runs (28 atoms, 24 k-points): from 33 min (9 steps) to 1.8 h (19 steps) on 16 vCPUs, summing to 8.8 h.", "Together these used 141 vCPU-hours."]}}